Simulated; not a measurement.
{"formula": "C14H10N2OS", "space_group": "Pc", "property": "band gap", "method": {"name": "HSE06, without phonons or spin–orbit coupling, but for the values that name the coupling", "program": "dft", "known_error": ""}, "notes": ["HSE06's band edges were sought on its k-mesh, at points where the ground state's bands lie at or near their edges, and where its own levels pointed to a narrower gap. So a place that symmetry doesn't fix is usually taken from those bands, and is only rough.", "Coordinates of k are in the reciprocal axes of the conventional cell."], "structure": {"cell": {"a": 8.489, "b": 6.151, "c": 11.866, "beta": 114.44}, "sites": [["C", "2a", 0, -0.0038, 0], ["C", "2a", 0.0075, 0.0512, 0.8878], ["C", "2a", 0.2412, 0.4816, 0.7035], ["C", "2a", 0.2674, 0.4915, 0.5945], ["C", "2a", 0.3097, 0.3134, 0.7872], ["C", "2a", 0.3625, 0.3329, 0.5667], ["C", "2a", 0.4043, 0.1507, 0.7609], ["C", "2a", 0.4295, 0.1621, 0.6501], ["C", "2a", 0.5608, 0.1456, 0.2876], ["C", "2a", 0.7347, 0.4486, 0.304], ["C", "2a", 0.8237, 0.3097, 0.9869], ["C", "2a", 0.8261, 0.3649, 0.8713], ["C", "2a", 0.9099, 0.1237, 0.0494], ["C", "2a", 0.9199, 0.2327, 0.8239], ["H", "2a", 0.0652, 0.1488, 0.549], ["H", "2a", 0.0824, 0.0482, 0.3523], ["H", "2a", 0.1677, 0.3906, 0.2226], ["H", "2a", 0.2128, 0.3739, 0.0315], ["H", "2a", 0.2924, 0.304, 0.8725], ["H", "2a", 0.3832, 0.3393, 0.4825], ["H", "2a", 0.684, 0.4441, 0.4753], ["H", "2a", 0.7397, 0.4144, 0.2152], ["H", "2a", 0.9029, 0.0813, 0.1358], ["H", "2a", 0.9219, 0.2781, 0.7361], ["O", "2a", 0.7402, 0.4333, 0.0366], ["N", "2a", 0.4788, 0.0238, 0.3356], ["N", "2a", 0.6484, 0.326, 0.3479], ["S", "2a", 0.5492, 0.0591, 0.1412]], "relaxed_in": "r²SCAN+rVV10", "starting_structure": "a measured one from the Crystallography Open Database"}, "values": {"band_gap_eV": 2.64, "gap_type": "indirect, but nearly direct", "valence_top_at": "Γ", "conduction_bottom_at": "zone-boundary point k = (0.5, 0, 0)", "least_direct_gap_eV": 2.66, "least_direct_gap_at": "near k = (0.2, 0, −0.37)", "band_gap_with_spin_orbit_eV": 2.65}, "ground_state": {"method": "r²SCAN+rVV10", "program": "dft", "energy_above_hull_meV_per_atom": 222, "band_gap_eV": 2.04, "magnetic_order": "none"}, "notes_on_the_results": {"notes": ["The gap with spin–orbit coupling is HSE06's, plus the 0.01 eV that the coupling adds to the gap in r²SCAN on this structure."]}, "run_times": {"this_property": ["HSE06 single point with band energies (56 atoms, 24 k-points, bands at 7 k-points): 30 s on 32 vCPUs (AMD EPYC).", "r²SCAN single point, 2 runs (56 atoms): 10 s (24 k-points) and 24 s (72 k-points) on 16 vCPUs (AMD EPYC).", "r²SCAN single point with band energies, 3 runs (56 atoms, 24 k-points): from 13 s (bands at 10 k-points) to 34 s (bands at 56 k-points) on 16 vCPUs (AMD EPYC), summing to 65 s.", "r²SCAN+SOC single point with band energies (56 atoms, 24 k-points, with a search for the band edges over many further k-points): 2.4 min on 16 vCPUs (AMD EPYC).", "Together these used 81 vCPU-minutes.", "Of these, the runs added for a study of the band edges with spin–orbit coupling (methods run: r²SCAN, r²SCAN+SOC) used 65 vCPU-minutes.", "A calculation may also rest on runs that weren't added for it."]}}